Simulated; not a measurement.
{"formula": "Ag2Au3", "space_group": "P4/m", "property": "Bader charges", "method": {"name": "r²SCAN, with Bader's analysis of the density", "program": "our DFT code", "known_error": "In our tests on over 100 crystals, our DFT code's and VASP's mean charges of an element differed by 0.01 e in the median, and by about 0.3 e at most, in perchlorates, where our DFT code's match a calculation with all the electrons."}, "notes": ["Sites are numbered by element in the order of the structure's list, and are given only where an element's atoms differ by 0.05 e or more.", "A Bader charge is not an oxidation state: in a salt it's usually smaller, and in an alloy it also counts how the atoms share the space.", "Our own script averages the atoms' charges, and gives any maximum of the density on a bond between two like atoms of a non-metal or metalloid to those atoms.", "Electrons between the atoms, as in an electride, count as an atom's unless the density has a maximum there.", "The values leave out spin–orbit coupling."], "structure": {"cell": {"a": 6.458, "c": 4.169}, "sites": [["Ag", "4j", 0.2002, 0.4002, 0], ["Au", "1a", 0, 0, 0], ["Au", "1d", 0.5, 0.5, 0.5], ["Au", "4k", 0.1006, 0.699, 0.5]], "relaxed_in": "r²SCAN", "starting_structure": "a calculated one from the Alexandria database"}, "values": {"mean_charges_e": {"Ag": 0.24, "Au": -0.16}, "charges_of_unlike_sites_e": {"Au1": -0.12, "Au2": -0.21, "Au3": -0.16}, "mean_basin_volumes_Å3": {"Ag": 15.6, "Au": 18.6}}, "ground_state": {"method": "r²SCAN", "program": "our DFT code", "energy_above_hull_meV_per_atom": 0, "magnetic_order": "none"}, "run_times": {"this_property": ["Our DFT code, r²SCAN single point with Bader charges (10 atoms, 504 k-points): 62 s on 4 vCPUs (Intel Xeon)."]}}